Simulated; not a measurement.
{"formula": "Al2(CN2)3", "space_group": "R-3c", "property": "point defect", "of": {"defect": "Si on N's site"}, "method": {"name": "r²SCAN supercell at one k-point, searched from several starting structures in PBEsol, relaxed in VASP, given its energies by single points in our DFT code, corrected for its size, and set against HSE06's band edges", "program": "VASP 6.6.1 for the supercells' structures, with our DFT code for their energies, our DFT code for the band edges and the permittivity, and pydefect 0.10.1 for the correction", "known_error": "Twenty-four acceptors' levels were 0.26 eV from measured ones on average, and mostly too deep; formation energies were 0.5 eV off for Schottky and Frenkel pairs, nearly all in halides, and a like calculation of neutral oxygen vacancies was 0.8 eV off. All those tests but the oxygen vacancies' had VASP's energies for the supercells, and not our DFT code's. The cells weren't relaxed again in our DFT code, which would usually change the energies only slightly. A capture's relaxation and emission peak are more sensitive to that."}, "notes": ["Charges from +3 to −1 were calculated, in a supercell of 88 atoms whose images lie 10.9 Å apart. There, at one mean-value k-point, away from Γ, VASP relaxed 16 defect structures with PBEsol, and then, with r²SCAN, the best at each charge that the defect held. A relaxation stops, often at its first step in the second functional, once it is predicted to gain under 4 meV more in the first or 8 meV in the second, and that gain is counted. One that runs out of steps may have up to 50 meV left. The size correction (after Kumagai and Oba) uses a static permittivity of 5.9 to 14.1 by axis.", "The remaining notes are on the crystal's structure and ground state.", "The gap in r²SCAN is typically 20 to 30% too narrow, by our tests."], "caution": "Some of these results are doubtful; see the notes after them.", "structure": {"cell": {"a": 5.429, "c": 27.472}, "sites": [["Al", "12c", 0, 0, 0.1652], ["C", "18e", 0.3137, 0, 0.25], ["N", "36f", 0.001, 0.3874, 0.54]], "relaxed_in": "r²SCAN", "starting_structure": "a calculated one from the Alexandria database"}, "values": {"host_band_gap_eV": 4.17, "stable_charges": null, "transition_levels": [{"charges": "+3/+1", "above_valence_band_eV": 2.33, "below_conduction_band_eV": 1.85}, {"charges": "+1/0", "above_valence_band_eV": null, "below_conduction_band_eV": null}, {"charges": "0/-1", "above_valence_band_eV": null, "below_conduction_band_eV": null}], "formation_energy_with_fermi_level_at_valence_band_top_eV": {"+3": null, "+2": 4.36, "+1": null, "0": 8.91, "-1": 12.03}, "formation_energy_with_fermi_level_in_mid_gap_eV": null, "growth_for_these_energies": {"chemical_potentials_from_elements_at_0_K_eV": {"Si": -2.99, "N": 0.0}, "in_equilibrium_with": ["the phases into which the crystal would decompose, in its place", "solid Si₃N₄ from the Materials Project"]}, "unpaired_electrons": {"+3": null, "+1": null, "0": 1, "-1": 0}, "capture_of_a_carrier": {"charge_before": -1, "captures": "hole", "zero_phonon_line_eV": 3.12, "relaxation_energy_eV": 0.77, "mean_phonon_energy_meV": 86, "huang_rhys_factor": null, "classical_barrier_to_nonradiative_capture_eV": null, "emission_peak_if_radiative_eV": 2.35, "emission_width_at_300_K_eV": 0.63}}, "ground_state": {"method": "r²SCAN", "program": "our DFT code", "energy_above_hull_meV_per_atom": 70, "magnetic_order": "none"}, "notes_on_the_results": {"notes": ["Aligned by the mean electrostatic potential, HSE06's valence-band top lies 0.54 eV below r²SCAN's, and its conduction-band bottom 0.23 eV above r²SCAN's, whose gap is 3.41 eV with the supercell's settings. Unless it is said below, a deep level stays put while those edges move, so its depth changes by that edge's shift.", "The formation energies and levels are from single points in our DFT code with r²SCAN, at the same k-point, on the structures that VASP relaxed: the perfect cell's and the defect's at charges of +3, +2, +1, 0 and −1. The elements' energies are our DFT code's too, as the chemical potentials are. The structures, the spins, the orbitals that decide which states count and the relaxation that follows a capture are VASP's. So are r²SCAN's own gap and band edges above, and the energy by which the perfect crystal traps a carrier, which therefore compares only roughly with the energies here.", "The level (+3/+1) takes more than one electron at once (negative U), and there the charge +2 lies 0.19 eV higher.", "At a charge of −1, it has 1 C at 1.69 Å and 2 Al at 2.37 to 2.41 Å, where N had 1 C at 1.22 Å and 2 Al at 1.98 to 2.04 Å, and lies 0.9 Å off the site. At a charge of 0, with one unpaired electron and 57% of the atoms' spin on one Si and one N, it has 1 C at 1.72 Å and 2 Al at 2.51 to 2.54 Å, where N had 1 C at 1.22 Å and 2 Al at 1.98 to 2.04 Å, and lies 1.1 Å off the site. At a charge of +1, it has 1 C at 1.88 Å and 2 N at 1.90 to 2.04 Å, where N had 1 C at 1.22 Å (of which 1 C is now 2.58 Å away), and lies 2.1 Å off the site. At a charge of +3, it has 3 N at 1.92 to 2.00 Å, where N had 1 C at 1.22 Å (of which 1 C is now 2.75 Å away), and lies 2.4 Å off the site.", "By these energies the crystal can't form from N₂ at 1000 K and 1 bar (−1.03 eV for N), so, of the growths that its competing phases allow, the one that needs the least of that gas is taken, whether or not it is the best. These energies put the crystal 64 meV per atom above its competing phases of other formulas, so it is taken as level with them, which narrows the chemical potentials' range or fixes them.", "At a charge of −1 the defect can capture a hole from the valence-band top, which frees 3.12 eV. The atoms then move, by 1.8 amu^½ Å in mass-weighted distance, and give 0.77 eV to phonons, so the emission peaks at 2.35 eV. Of that relaxation, 0.31 eV is the correction for the cell's size, mostly for the ions' polarisation beyond it. The motion and its forces are only those within the cell. By the forces that set off that motion, the phonons' mean energy is 86 meV. That makes the band 0.61 eV wide at half its height in the cold, and 0.63 eV at 300 K. The classical barrier to capture and the Huang–Rhys factor are too sensitive to the small forces that were left on the initial structure to be given. Any error in HSE06's gap passes into these energies. Stiff modes rule the phonons' mean energy, so a Huang–Rhys factor made from it would be a lower bound. The hole is taken from its band's edge, though by this method it first traps itself in this crystal, by perhaps 0.24 eV, which would lower the zero-phonon line by as much. In our tests in GaN, this method's emission peaks were 0.15 to 0.9 eV too low.", "No growth is in equilibrium with so unstable a crystal. Its own atoms' chemical potentials are on average 0.06 eV higher than those that are used, and one element's may be many times that, which would shift the formation energies, but not the levels. The supercell's shape and volume were held, and the strain around this Si reaches its images, so the formation energies may be too high or too low.", "The size correction reaches 2.0 eV, so the energy at a charge of +3 is less sure. No charge more positive than +3 was calculated, though it may reach one, so a level may be missing, and the formation energy too high. At a charge of +1 and +3 it has moved so far that it is really an interstitial beside a vacancy. Only the nearest neighbours are listed, so longer bonds may be left out. HSE06 often makes so wide a gap too narrow, by a few tenths of an eV or, in the widest, by over 2 eV, so levels may lie further from one edge or both than is given, and one just inside the true gap may be missed. The edges' error also passes into the formation energies of charged states, and of those with a shallow or localised carrier.", "With two or more holes, this defect may have a lower structure than the search found, since the atoms around it can then bond or move in more ways than were tried. So the values that this is likeliest to change aren't given, and the others are for the structures that were found."]}, "run_times": {"this_property": ["Our DFT code, r²SCAN single point (22 atoms, 49 k-points): 4 s on 4 vCPUs (AMD EPYC 9R45).", "Our DFT code, HSE06 single point with band energies (22 atoms, 25 k-points, bands at 2 k-points): 28 s on 16 vCPUs (AMD EPYC).", "Our DFT code, r²SCAN single point with band energies (22 atoms, 108 k-points, bands at 4 k-points): 8 s on 4 vCPUs (AMD EPYC).", "Our DFT code, r²SCAN DFPT Γ-point phonons, permittivity and Born charges with their ground state (22 atoms, 49 k-points, further k-points of its own for the field's response): 25 s on 16 vCPUs (AMD EPYC).", "pydefect, finite-size charge corrections, 18 runs: 2 to 3 s each on 4 vCPUs (AMD EPYC), summing to 44 s.", "Our DFT code, r²SCAN single point, 6 runs (88 atoms, 1 k-point): from 17 s to 1.9 min (spin-polarised, charged cell) on 4 vCPUs (Intel Xeon), summing to 6.4 min.", "Its runs, timed or not, include those on the perfect crystal, and any on an element, but not those behind its hull of competing phases."]}}